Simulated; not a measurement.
{"formula": "CuPdAsO6", "space_group": "P-31c", "property": "magnetic ground state among collinear orders", "method": {"name": "r²SCAN", "program": "dft", "known_error": "On oxides and halides that come out as metals without a U in our tests, it told rightly whether a magnet has a net moment or is an antiferromagnet in 25 of 44, and gave moments to 32 of 38 that have no magnetic order. Its competing phases and elements may have used any of our builds. Put on one zero, their energies agreed within 0.13 meV per atom in nine of ten, but about one magnetic run in fifty ended in another state."}, "notes": ["The moments are spins alone, and a site's is that within a sphere whose radius is about 0.4 of its atom's shortest bond.", "r²SCAN binds monovalent Cu in oxides too weakly against divalent Cu and the metal, by about 0.1 eV for each Cu atom in our test against measurement. So it makes Cu₂O unstable against CuO and Cu, though the real one is stable.", "Without a U, r²SCAN can turn an insulating oxide or halide with moments into a metal.", "r²SCAN can give a metal moments that are too large, or that the real one lacks, and can choose the wrong order."], "caution": "Some of these results are doubtful; see the notes after them.", "values": {"magnetic_order": "ferromagnetic", "kind_of_order_is_decided_in_this_method": true, "net_moment_μB_per_formula_unit": 2.0, "magnetisation_T": 0.26, "site_moments_μB": {"Cu": 0.91, "Pd": 0.1, "O": 0.15}, "spin_polarisation_at_fermi_level_percent": -99, "whole_band_gap_of_the_insulating_spin_eV": 2.08, "list_of_orders": [{"order": "parallel spins", "energy_meV_per_magnetic_atom": 0}, {"order": "spins opposed in all of the Cu–Cu pairs at 4.28 Å and none at 4.91 Å", "energy_meV_per_magnetic_atom": 8.6}, {"order": "spins opposed in half of the Cu–Cu pairs at 4.28 Å and none at 4.91 Å", "energy_meV_per_magnetic_atom": 11.6}, {"order": "spins opposed in none of the Cu–Cu pairs at 4.28 Å and 1/3 at 4.91 Å", "energy_meV_per_magnetic_atom": 19.4}]}, "structure": {"cell": {"a": 4.915, "c": 8.558}, "sites": [["Cu", "2b", 0, 0, 0], ["Pd", "2c", "1/3", "2/3", 0.25], ["As", "2d", "2/3", "1/3", 0.25], ["O", "12i", 0.0207, 0.3612, 0.6293]], "relaxed_in": "r²SCAN", "starting_structure": "a calculated one from the Alexandria database"}, "ground_state": {"method": "r²SCAN", "program": "dft", "energy_above_hull_meV_per_atom": 81}, "notes_on_the_results": {"notes": ["By their coarse meshes of k-points, the list's energies can be several meV off.", "The polarisation is averaged over about 0.1 eV, and is negative since it favours the minority spin.", "This is the lowest state found from 16 collinear starts. The list's distances and energies, per Cu, are from rougher runs with fewer k-points, on the structure relaxed from parallel spins. With the two compared states relaxed and with the full k-points, the best other state lies 4.5 meV per Cu higher. The list leaves out further states, from +32 up.", "It is a half-metal, with its gap in the majority spin."]}}